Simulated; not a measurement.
{"formula": "Pd12In3Al", "space_group": "P4/mmm", "property": "plasma frequency and Fermi velocity", "method": {"name": "r²SCAN", "program": "The DFT code and BoltzTraP2 26.3.1", "known_error": "In our tests on 28 metals, its plasma frequencies missed the measured ones by 13% in the median and were mostly too high, most of all in the magnets Fe and FeSn, at 1.7 and 2.6 times the measured."}, "notes": ["BoltzTraP2 interpolated the bands from 3750 irreducible k-points. The sums over the Fermi surface are at 300 K, without spin–orbit coupling. The plasma frequency is Drude's, unscreened. All electrons are taken to have one mean free path λ, which isn't calculated. Correlations that make electrons heavier are left out."], "values": {"plasma_frequency_eV": 4.74, "rms_fermi_velocity_1e5_m_per_s": 4.39, "resistivity_times_mean_free_path_1e-16_ohm_m2": 11.6, "lowest_plasma_frequency_eV": 4.39, "highest_plasma_frequency_eV": 4.91, "resistivity_times_mean_free_path_along_best_axis_1e-16_ohm_m2": 10.8, "resistivity_times_mean_free_path_along_worst_axis_1e-16_ohm_m2": 13.8}, "structure": {"cell": {"a": 3.981, "c": 15.769}, "sites": [["Pd", "1a", 0, 0, 0], ["Pd", "1b", 0, 0, 0.5], ["Pd", "2g", 0, 0, 0.2559], ["Pd", "4i", 0, 0.5, 0.1278], ["Pd", "4i", 0, 0.5, 0.3838], ["In", "1c", 0.5, 0.5, 0], ["In", "2h", 0.5, 0.5, 0.2547], ["Al", "1d", 0.5, 0.5, 0.5]], "relaxed_in": "r²SCAN", "starting_structure": "a calculated one from the Alexandria database"}, "ground_state": {"method": "r²SCAN", "program": "dft", "energy_above_hull_meV_per_atom": 36, "magnetic_order": "none"}, "notes_on_the_results": {"notes": ["The plasma frequency is 4.91 eV in the ab plane and 4.39 along c, with a root mean square of 4.74. On their own k-mesh, these sums have 0.70 states per eV and atom at the Fermi level.", "The resistivity times λ is 10.8 × 10⁻¹⁶ Ω m² in the ab plane and 13.8 along c, with a harmonic mean of 11.6."]}, "run_times": {"this_property": ["r²SCAN single point with band energies, 18 runs (16 atoms, 196 k-points): from 6 s (bands at 44 k-points) to 65 s (bands at 320 k-points) on 16 vCPUs, summing to 11 min.", "BoltzTraP2, band interpolation and Boltzmann transport, 5 runs (16 atoms): from 6 s (14 bands, 44 irreducible k-points) to 27 s (14 bands, 1,356 irreducible k-points) on 4 vCPUs (AMD EPYC), summing to 63 s.", "BoltzTraP2, band interpolation and Boltzmann transport (16 atoms, 14 bands, 3,750 irreducible k-points): 84 s on 32 vCPUs (AMD EPYC).", "Together these used 3.7 vCPU-hours."]}}